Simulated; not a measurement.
{"formula": "LaYPtGa", "space_group": "Amm2", "property": "relaxed structure and formation energy", "method": {"name": "r²SCAN", "program": "dft", "known_error": "On alloys and other crystals with few anions or none in our tests, it missed measured formation enthalpies by 0.05 eV per atom and volumes by 1.5% on average. Its competing phases and elements may have used any of our builds. Put on one zero, their energies agreed within 0.13 meV per atom in nine of ten, but about one magnetic run in fifty ended in another state."}, "notes": ["A learned potential took the relaxation's first steps, and DFT finished it. No distortion of lower symmetry was looked for, except any that an order of spins or orbitals brings, so the crystal may be unstable against one.", "The values with spin–orbit coupling rest on a further run, with no atom moved. All the others leave it out.", "The hull is built from a list of measured and predicted phases of these elements, in the same method. Most of those were relaxed by a learned potential and then loosely by DFT, which in a few left the potential's cell as it was.", "In our tests the cohesive energies of 22 transition metals missed by 0.4 eV per atom on average, and a compound carries its elements' errors in proportion.", "The states at the Fermi level are averaged over about 0.1 eV.", "The formation energy is relative to double hcp La, hcp Y (ferromagnetic in r²SCAN, unlike the real metal; the moments lower that metal by about 40 meV per Y atom), fcc Pt and α-Ga.", "Our list of phases has no other structure of this formula, so none was compared."], "structure": {"cell": {"a": 4.454, "b": 4.314, "c": 10.368}, "sites": [["La", "2a", 0, 0, 0], ["Y", "2b", 0.5, 0, 0.2825], ["Pt", "2a", 0, 0, 0.7208], ["Ga", "2b", 0.5, 0, 0.5811]], "relaxed_in": "r²SCAN", "before_relaxation": {"source": "a calculated one from the Alexandria database", "space_group": "Amm2", "cell": {"a": 4.484, "b": 3.993, "c": 11.125}, "sites": [["La", "2a", 0, 0, 0], ["Y", "2b", 0.5, 0, 0.283], ["Pt", "2a", 0, 0, 0.723], ["Ga", "2b", 0.5, 0, 0.5766]]}}, "values": {"formation_energy_eV_per_atom": -0.947, "energy_above_hull_meV_per_atom": 74, "cohesive_energy_eV_per_atom": 5.09, "band_gap_eV": 0.0, "states_at_fermi_level_per_eV_per_atom": 0.63, "unenhanced_sommerfeld_coefficient_mJ_per_K2_per_mol_of_atoms": 1.49, "density_g_per_cm3": 8.21, "volume_Å3_per_atom": 24.9, "magnetic_order": "none", "formation_energy_with_spin_orbit_eV_per_atom": -0.937, "band_gap_with_spin_orbit_eV": 0.0, "states_at_fermi_level_with_spin_orbit_per_eV_per_atom": 0.65, "dimensions_of_bonding": 3, "is_polar": true, "nearest_neighbours_Å": {"Pt–Ga": 2.66, "La–Pt": 2.89, "Y–Ga": 3.0}, "neighbours": {"La": "3 Pt (1 at 2.89 and 2 at 3.15 Å), 4 Ga at 3.21 Å and 6 Y (2 at 3.68 and 4 at 3.83 Å)", "Y": "3 Ga (2 at 3.00 and 1 at 3.10 Å), 4 Pt at 3.17 Å and 6 La (2 at 3.68 and 4 at 3.83 Å)", "Pt": "2 Ga at 2.66 Å, 3 La (1 at 2.89 and 2 at 3.15 Å) and 4 Y at 3.17 Å", "Ga": "2 Pt at 2.66 Å (114° apart), 3 Y (2 at 3.00 and 1 at 3.10 Å) and 4 La at 3.21 Å"}, "lowest_mixture_of_other_formulas": [{"formula": "LaGa", "space_group": "Cmcm", "share_of_atoms": 0.5, "formation_energy_eV_per_atom": -0.69, "structure_is_from": "the Materials Project"}, {"formula": "YPt", "space_group": "Pnma", "share_of_atoms": 0.5, "formation_energy_eV_per_atom": -1.351, "structure_is_from": "the Materials Project"}], "energy_above_that_mixture_meV_per_atom": 74}, "notes_on_the_results": {"notes": ["No lower state came from starting with parallel spins."]}, "run_times": {"relaxation_and_ground_state": ["The learned potential PET-MAD, first guess at the structure, which DFT may not use (4 atoms): 13 s on 4 vCPUs (AMD EPYC).", "r²SCAN single point, 4 runs (4 atoms): from 11 s (320 k-points, light settings) to 16 s (320 k-points, spin-polarised, light settings) on 4 vCPUs (AMD EPYC), summing to 58 s.", "r²SCAN relaxation, 2 runs (4 atoms, 420 k-points): 13 s (2 steps) and 25 s (8 steps) on 4 vCPUs (AMD EPYC).", "r²SCAN relaxation (4 atoms, 2,304 k-points, 5 steps): 25 s on 16 vCPUs (AMD EPYC).", "r²SCAN single point with band energies (4 atoms, 480 k-points, bands at 358 k-points): 25 s on 4 vCPUs (AMD EPYC).", "r²SCAN single point with density of states (4 atoms, 1,755 k-points): 16 s on 16 vCPUs (AMD EPYC).", "r²SCAN+SOC single point with density of states (4 atoms, 1,755 k-points): 29 s on 16 vCPUs (AMD EPYC).", "Together these used 28 vCPU-minutes."]}}